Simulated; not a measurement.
{"formula": "Ba12MgAu6", "space_group": "Im-3", "property": "Mössbauer parameters", "of": {"nucleus": "197Au"}, "method": {"name": "r²SCAN", "program": "dft", "known_error": "Those of linear gold(I) were 11 to 38% too small, and those of square-planar gold(III) up to 1.9 mm/s off, most of all where the measured one is near zero. These runs use the DFT code's usual PAW data, as the ground state did."}, "notes": ["The hyperfine field rests on the calculated magnetic order, leaves out its orbital and dipolar parts, which can be as large, and isn't given as a value. It has hardly been tested at this nucleus, and may be several times off.", "Spin–orbit coupling is left out, which can move the gradients at and beside Au. In our tests it moved some heavy elements' by next to nothing, and Bi's in Bi₂Se₃ by over half.", "The gradients are those of the magnetic state, whose order, uneven filling of the orbitals or slight distortion can give a site a gradient or an asymmetry that the structure's symmetry forbids.", "A range runs over a site's atoms, which the magnetic state makes differ.", "The line was fitted to shifts from −1.47 to +2.45 mm/s, so one outside that range may be further off.", "The remaining notes are on the crystal's structure and ground state.", "r²SCAN can give a metal moments that are too large, or that the real one lacks, and can choose the wrong order."], "caution": "The crystal's structure or ground state is in some doubt; see the notes after the results.", "values": {"sites": {"Au": {"isomer_shift_mm_per_s": null, "quadrupole_splitting_mm_per_s": {"from": 2.19, "to": 2.42}, "Vzz_1e21_V_per_m2": {"from": 19.9, "to": 21.3}, "asymmetry": {"from": 0.47, "to": 0.65}, "Vzz_axis": "along ⟨100⟩", "contact_hyperfine_field_T": null}}}, "structure": {"cell": {"a": 11.809}, "sites": [["Ba", "24g", 0, 0.1777, 0.3117], ["Mg", "2a", 0, 0, 0], ["Au", "12e", 0.1248, 0, 0.5]], "relaxed_in": "r²SCAN", "starting_structure": "a calculated one from the Alexandria database"}, "ground_state": {"method": "r²SCAN", "program": "dft", "energy_above_hull_meV_per_atom": 26, "magnetic_order": "ferromagnetic"}, "notes_on_the_results": {"notes": ["The parameters are for atoms at rest. Velocities are for the γ ray of 77.3 keV. The splitting has the sign of eQVzz, for the ground level's tabulated quadrupole moment Q of +547 mb (Stone, IAEA, INDC(NDS)-0833, 2021).", "At Au the isomer shift comes out as +7.24 to +7.28 mm/s.", "At Au the calculation gives a contact hyperfine field of +12.1 to +42.1 T, counted as positive along the crystal's net spin moment.", "By Löwdin's projections in the DFT code, Au's d orbitals hold 9.70 electrons, and dxy + dx²−y² − (dxz + dyz)/2 − dz² is +0.01, with z along the axis of Vzz. These counts move charge from anions to cations, so they compare only between sites with like neighbours, and to about 0.03 electron. A positive imbalance makes Vzz more positive, but uneven p orbitals, which aren't counted, often outweigh it.", "The isomer shift is against a source in Pt, from the density at the nucleus by a straight line that is fitted to the measured shifts of 12 sites. It misses those by nearly a fifth of their range, so the shift isn't given as a value.", "The remaining notes are on the crystal's structure and ground state.", "In its magnetic order, a distortion shifts atoms by up to 0.06 Å, which is averaged out in the structure that is given."]}, "run_times": {"this_property": ["r²SCAN single point with electric field gradients (38 atoms, 60 k-points, spin-polarised): 10 min on 16 vCPUs (Intel Xeon).", "r²SCAN single point with electric field gradients on a coarser k-mesh as a check (38 atoms, 32 k-points, spin-polarised): 15 min on 16 vCPUs (Intel Xeon).", "r²SCAN single point, with its SCF unconverged (38 atoms, 128 k-points, spin-polarised): 98 min on 16 vCPUs (Intel Xeon).", "r²SCAN single point (38 atoms, 128 k-points, spin-polarised): 3.4 h on 32 vCPUs (Intel Xeon).", "Together these used 141 vCPU-hours."]}}